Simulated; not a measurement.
{"formula": "SrVO3", "space_group": "Pm-3m", "property": "magnetic moments under pressure", "method": {"name": "r²SCAN+U (U = 1 eV on V), from cells of slightly less and more volume with the shape and atoms relaxed, at 0 K", "program": "dft", "known_error": "In our tests of r²SCAN on three strongly magnetic metals, the net moment's fall with pressure was within 12% of the measured one in two of them, but three times too small in YFe₂, and in 29 crystals whose d ln m/d ln V was 1 or more, another meta-GGA found no magnetic order in half, and typically differed by a factor of two in the rest."}, "notes": ["The remaining notes are on the crystal's structure and ground state.", "A real form can lie above another if it is made at high pressure or temperature. DFT can also misrank two forms, as r²SCAN puts rutile above anatase, and hcp Co above bcc.", "r²SCAN+U can choose the wrong magnetic order, or give one to a crystal that really has none.", "A U can give moments to a compound with one d electron that really has none, as it does the metal SrVO₃, and VO₂, whose ions really pair."], "caution": "The crystal's structure or ground state is in some doubt; see the notes after the results.", "values": {"log_moment_slope_with_log_volume": 0.94, "hydrostatic_bulk_modulus_GPa": 196}, "structure": {"cell": {"a": 3.844}, "sites": [["Sr", "1a", 0, 0, 0], ["V", "1b", 0.5, 0.5, 0.5], ["O", "3c", 0, 0.5, 0.5]], "relaxed_in": "r²SCAN+U (U = 1 eV on V)", "starting_structure": "a measured one from the Crystallography Open Database"}, "ground_state": {"method": "r²SCAN+U", "program": "dft", "energy_above_hull_meV_per_atom": 12, "magnetic_order": "ferromagnetic"}, "notes_on_the_results": {"notes": ["With 2% less and more volume (steps of 0.02 in ln V), and the shape and atoms relaxed, in the same magnetic order, the pressure changes by +4.08 and −3.74 GPa, which is a bulk modulus of 196 GPa.", "The integral of the spin density's size, which is 0.26 μB per atom, changes by −1.82% when squeezed and by +1.93% when stretched, so d ln m/d ln V is 0.94. The net moment doesn't change.", "The remaining notes are on the crystal's structure and ground state.", "The crystal lies 12 meV per atom above another structure of this formula, one built by analogy with a form of CaVO₃, in space group Cmmm.", "The V ions lie on a symmetry axis and, by a rough count from the net moment, may have their d level partly filled, and no run started from a Jahn–Teller distortion that alternates from ion to ion. So r²SCAN+U could have missed a gap that needs such a distortion, or an order of the orbitals or charges.", "The crystal comes out as a metal with its U, which suits insulators: a U favours moments, and an order of charges or orbitals that would open a gap can be missed."]}, "run_times": {"this_property": ["r²SCAN+U relaxation in a fixed cell, 3 runs (5 atoms, 1,458 k-points, spin-polarised, 1 step): 9 to 10 s each on 4 vCPUs (AMD EPYC), summing to 29 s."]}}